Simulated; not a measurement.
{"formula": "Zr3TiZn8", "space_group": "R3m", "property": "surface energy and work function", "of": {"face": "(1 0 -1 1)", "terminations": ["Zn, with Zr at 0.82 Å, 3 Zn at 1.10 Å, Zr at 1.38 Å, Zn at 2.20 Å and Ti at 3.02 Å beneath it as cut", "Zr, with 3 Zn at 0.27 Å and Ti at 0.54 Å beneath it as cut"]}, "method": {"name": "r²SCAN on a slab", "program": "dft", "known_error": "In our r²SCAN tests on four faces of Fe and Ni, work functions were 0.25 to 1.0 eV too low, and Fe's mean surface energy matched measurement; other magnets' are untested."}, "notes": ["The slab was started in the crystal's magnetic order, and no other was tried at the face.", "The surface stress is rough: in our test on one face of a metal, it went from 0.8 to 1.9 N/m with the mesh and the thickness.", "The moments are sizes, for each element's outermost atoms, however deep those lie. Each is within a sphere whose radius is about 0.4 of its atom's shortest bond, so a change in that bond at the face changes the value by that alone.", "The cut breaks 24.9 Zr–Zn (3.01 to 3.08 Å), 15.9 Zn–Zn (2.57 to 2.58 Å), 9.1 Ti–Zn (3.01 to 3.02 Å), 4.5 Zr–Zr (3.17 Å) and 2.3 Zr–Ti (3.14 Å) bonds per nm², for the two new faces together.", "The slab's two sides differ, so its energy and stress are their means, and any pair of numbers is in the order of the terminations.", "The slab is bare and stoichiometric. A learned potential (PET-OMat) chose its cut and starting positions, from which r²SCAN relaxed it, with its middle held. A reconstruction may have been missed, and no other thickness was tried.", "The remaining notes are on the crystal's structure and ground state.", "r²SCAN can give a metal moments that are too large, or that the real one lacks, and can choose the wrong order."], "structure": {"cell": {"a": 5.154, "c": 25.272}, "sites": [["Zr", "3a", 0, 0, 0], ["Zr", "3a", 0, 0, 0.1264], ["Zr", "3a", 0, 0, 0.5036], ["Ti", "3a", 0, 0, 0.6267], ["Zn", "3a", 0, 0, 0.3142], ["Zn", "3a", 0, 0, 0.814], ["Zn", "9b", 0.167, 0.833, 0.3968], ["Zn", "9b", 0.1665, 0.8335, 0.8981]], "relaxed_in": "r²SCAN", "starting_structure": "a calculated one from the Materials Project", "slab": {"atoms": 36, "thickness_A": 13.2, "surface_cell": {"a": 5.15, "b": 8.93, "gamma": 106.8}}}, "values": {"mean_surface_energy_J_per_m2": 1.69, "work_function_eV": [4.1, 3.89], "mean_tensile_surface_stress_averaged_over_directions_N_per_m": 1.3, "outer_atoms_move_out_from_slab_middle_A": [{"Zn": -0.29}, {"Zr": -0.12}], "moment_within_spheres_of_topmost_atoms_μB": [{"Zr": 0.52, "Ti": 1.29}, {"Zr": 0.55, "Ti": 1.37}], "their_moment_within_spheres_in_the_crystal_μB": [{"Zr": 0.67, "Ti": 1.37}, {"Zr": 0.63, "Ti": 1.37}]}, "ground_state": {"method": "r²SCAN", "program": "dft", "energy_above_hull_meV_per_atom": 2, "magnetic_order": "ferromagnetic"}, "notes_on_the_results": {"notes": ["Another cut of this face gives 1.7 J/m², as the mean of its two sides."]}, "run_times": {"this_property": ["The learned potential PET-OMat, first guess at the structure, which DFT may not use (12 atoms): 10 s on 4 vCPUs (AMD EPYC).", "The learned potential PET-OMat, screening and relaxations of candidate slabs, 3 runs (at most 96 atoms): from 83 s (1 face) to 5.7 min (12 faces) on 16 vCPUs (AMD EPYC), summing to 9.3 min.", "r²SCAN relaxation in a fixed cell, 6 runs (spin-polarised, cell with vacuum): from 22 s (24 atoms, 49 k-points, 5 steps) to 2.9 min (36 atoms, 35 k-points, 5 steps) on 16 vCPUs, summing to 8.2 min.", "r²SCAN single point, 9 runs (spin-polarised): from 30 s (24 atoms, 121 k-points, cell with vacuum) to 8.5 min (36 atoms, 121 k-points, cell with vacuum) on 16 vCPUs, summing to 22 min.", "Together these used 11 vCPU-hours.", "These runs were for 6 cuts of its faces together."]}}